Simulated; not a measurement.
{"formula": "MnSn2F11", "space_group": "C2", "property": "magnetic ground state among collinear orders", "method": {"name": "r²SCAN+U (U = 1.7 eV on Mn)", "program": "dft", "known_error": "On oxides and halides with a U in our tests, it told rightly whether a magnet has a net moment or is an antiferromagnet in 158 of 184, missed measured ordered moments by 0.3 μB on average, and gave an order to 10 of 11 that really have none. Its competing phases and elements may have used any of our builds. Put on one zero, their energies agreed within 0.13 meV per atom in nine of ten, but about one magnetic run in fifty ended in another state."}, "notes": ["The moments are spins alone, and a site's is that within a sphere whose radius is about 0.4 of its atom's shortest bond.", "A label such as Mn1 counts that element's sites, in the structure's order.", "The values with spin–orbit coupling rest on a further run, with no atom moved and the spins started along c. All the others leave it out.", "In our tests on five chlorides and bromides, the gap in r²SCAN with a U was up to 1.5 eV too narrow. We have tested no fluoride, whose gap may be several eV too narrow."], "caution": "Some of these results are doubtful; see the notes after them.", "structure": {"cell": {"a": 13.084, "b": 7.839, "c": 9.233, "beta": 131.18}, "sites": [["Mn", "2a", 0, 0, 0], ["Mn", "2b", 0, 0.3288, 0.5], ["Sn", "4c", 0.2304, 0.7888, 0.9376], ["Sn", "4c", 0.2494, 0.4886, 0.4442], ["F", "4c", 0.0547, 0.7025, 0.7313], ["F", "4c", 0.0784, 0.4929, 0.1918], ["F", "4c", 0.0906, 0.0059, 0.2569], ["F", "4c", 0.1064, 0.1267, 0.5224], ["F", "4c", 0.1022, 0.3284, 0.7626], ["F", "4c", 0.1132, 0.1912, 0.0254], ["F", "4c", 0.1396, 0.8472, 0.0481], ["F", "4c", 0.1434, 0.465, 0.5383], ["F", "4c", 0.1982, 0.8578, 0.6933], ["F", "4c", 0.2147, 0.7411, 0.467], ["F", "4c", 0.2522, 0.5464, 0.0527]], "relaxed_in": "r²SCAN+U (U = 1.7 eV on Mn)", "starting_structure": "a calculated one from the Alexandria database"}, "values": {"magnetic_order": "ferromagnetic", "kind_of_order_is_decided_in_this_method": true, "net_moment_μB_per_formula_unit": 4.0, "magnetisation_T": 0.26, "site_moments_μB": {"Mn1": 3.27, "Mn2": 3.29, "F7": 0.03, "F8": 0.03}, "with_spin_orbit": {"sizes_of_spin_moments_μB": {"Mn": 3.28}, "net_spin_moment_μB_per_formula_unit": 4.0}, "without_it_on_the_same_k_points": {"sizes_of_spin_moments_μB": {"Mn": 3.28}, "net_spin_moment_μB_per_formula_unit": 4.0}, "list_of_orders": [{"order": "parallel spins", "energy_meV_per_magnetic_atom": 0}, {"order": "spins opposed in half of the Mn1–Mn2 pairs at 5.11 Å and none at 5.29 Å", "energy_meV_per_magnetic_atom": 0.6}, {"order": "spins opposed in all of the Mn1–Mn2 pairs at 5.11 Å and none at 5.29 Å", "energy_meV_per_magnetic_atom": 1.2}, {"order": "spins opposed in none of the Mn1–Mn2 pairs at 5.11 Å and half at 5.29 Å", "energy_meV_per_magnetic_atom": 1.9}]}, "ground_state": {"method": "r²SCAN+U", "program": "dft", "energy_above_hull_meV_per_atom": 67}, "notes_on_the_results": {"notes": ["By their coarse meshes of k-points, the list's energies can be several meV off.", "This is the lowest state found from nine collinear starts. The list's distances and energies, per Mn, are from rougher runs with fewer k-points, on the structure relaxed from parallel spins. With the full k-points, and relaxed only where that promised a gain, the best other state lies 0.6 meV per Mn higher. The list leaves out further states, from +2.5 up.", "The electrons with a U may settle in several states, and this is the lowest that a search found in this cell."]}}